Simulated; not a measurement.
{"formula": "In3ZrF7", "space_group": "P1", "property": "one free layer's structure and bands, and the energy to peel it off the crystal", "method": {"name": "r²SCAN+rVV10, with HSE06 for the gap that is marked so", "program": "dft", "known_error": "In our tests its exfoliation energies lay within the wide scatter of measurements for three crystals and 35% under the one measurement for a fourth, the gaps of 11 monolayers were on average a fifth narrower than tunnelling spectra give on a substrate (which itself narrows them), and the ionisation energies of three dichalcogenides were within 0.15 eV of the usual values on a substrate, so that with the narrow gaps their affinities came out 0.4 to 0.6 eV too large, while wide-gap BN's ionisation energy was 1.5 eV too small. Those tests were all without HSE06."}, "notes": ["Energies are for each Å² that the layer has in the crystal.", "A layer's two faces differ, and the crystal's layers all point one way, so the free layer's energy includes that of the field across it, which the crystal lacks.", "Here k is in the reciprocal vectors of the layer's cell.", "The layer is polar, so its ionisation energies and affinities are for its lower face and then its upper one, by the heights in its structure.", "The layer's values leave out spin–orbit coupling.", "The layer was relaxed with about 14 Å of vacuum between its images, keeping its symmetry, and wasn't tested for distortions or unstable vibrations. Its cell is converged to about 0.3% by its stress, with any steps made between relaxations in fixed cells.", "The space group and the ground state are the bulk crystal's, as are the sizes of the errors in the later notes, though their warnings about the method hold for the layer too.", "The remaining notes are on the crystal's structure and ground state.", "The gap of a halide in r²SCAN+rVV10 is typically 25 to 35% too narrow, by our tests."], "caution": "Some of these results are doubtful; see the notes after them.", "structure": {"free_layer": {"layer_group_in_its_standard_setting": "p1", "cell": {"a": 4.99, "b": 7.031, "gamma": 104.91}, "columns": ["element", "x", "y", "height_Å"], "atoms": [["In", 0.9202, 0.79, -1.906], ["In", 0.2684, 0.581, 1.657], ["In", 0.9235, 0.9574, 1.906], ["Zr", 0.5895, 0.2535, -0.483], ["F", 0.8673, 0.3804, -1.787], ["F", 0.306, 0.0986, -1.705], ["F", 0.4598, 0.504, -0.366], ["F", 0.7294, 0.005, -0.235], ["F", 0.0651, 0.7614, 0.26], ["F", 0.8698, 0.3493, 1.038], ["F", 0.3225, 0.1676, 1.102]], "relaxed_in": "r²SCAN+rVV10"}, "bulk_crystal": {"cell": {"a": 5.223, "b": 6.39, "c": 6.407, "alpha": 105.53, "beta": 108.59, "gamma": 93.67}, "sites": [["In", "1a", 0, 0, 0], ["In", "1a", 0.2356, 0.77, 0.447], ["In", "1a", 0.7243, 0.1811, 0.4178], ["Zr", "1a", 0.4773, 0.4727, 0.8978], ["F", "1a", 0.1809, 0.3808, 0.5752], ["F", "1a", 0.201, 0.3627, 0.0189], ["F", "1a", 0.3697, 0.7727, -0.0757], ["F", "1a", 0.5876, 0.1721, 0.822], ["F", "1a", 0.7428, 0.5587, 0.7539], ["F", "1a", 0.7596, 0.5726, 0.2164], ["F", "1a", 0.9773, 0.972, 0.6392]], "relaxed_in": "r²SCAN+rVV10", "starting_structure": "a calculated one from the Alexandria database"}}, "values": {"exfoliation_energy_meV_per_Å2": null, "exfoliation_energy_without_relaxing_the_layer_meV_per_Å2": 42.5, "layer_band_gap_eV": null, "layer_spacing_in_the_crystal_Å": 5.02, "shortest_contact_between_layers_Å": 2.58}, "ground_state": {"method": "r²SCAN+rVV10", "program": "dft", "energy_above_hull_meV_per_atom": 60, "magnetic_order": "none"}, "notes_on_the_results": {"notes": ["As the free layer relaxes it breaks or forms bonds (F–In goes from 3.64 to 2.36 Å), so it's no longer the crystal's layer. So the relaxed layer's figures are unreliable, and none is given as a value. Its structure is given as its runs left it.", "The layer changes its shape when it's freed, with atoms moving by up to 1.7 Å.", "Where the edges lie is less sure than the gap, since other valleys may come close.", "In HSE06, by the DFT code, at the same positions and without spin–orbit coupling or a dipole correction, the layer's gap is 3.29 eV, indirect by 0.51 eV. The crystal's gap in HSE06 is 2.74 eV.", "The shortest contact between the crystal's layers is In–F, which may be partly a chemical bond, unlike those in the van der Waals crystals of our tests.", "The remaining notes are on the crystal's structure and ground state.", "The crystal's relaxation moved far from the starting structure."]}, "run_times": {"this_property": ["r²SCAN+rVV10 single point, 5 runs (11 atoms): from 18 s (90 k-points) to 27 s (20 k-points, cell with vacuum) on 4 vCPUs (AMD EPYC), summing to 1.7 min.", "r²SCAN+rVV10 relaxation in a fixed cell, 11 runs (11 atoms, 15 k-points, cell with vacuum): from 10 s (6 steps) to 34 s (18 steps) on 16 vCPUs (AMD EPYC), summing to 2.7 min.", "r²SCAN+rVV10 single point with band energies, 3 runs (11 atoms, 20 k-points, cell with vacuum): from 10 s (bands at 17 k-points) to 20 s (bands at 80 k-points) on 16 vCPUs (AMD EPYC), summing to 47 s.", "HSE06 single point with band energies (11 atoms, 18 k-points, bands at 3 k-points, cell with vacuum): 34 s on 32 vCPUs (AMD EPYC).", "HSE06 single point with band energies (11 atoms, 60 k-points, bands at 5 k-points): 33 s on 16 vCPUs (AMD EPYC).", "Together these used 89 vCPU-minutes."]}}